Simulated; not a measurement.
{"formula": "MgV3(SO4)6", "space_group": "P1", "property": "band gap", "method": {"name": "HSE06, without phonons or spin–orbit coupling", "program": "dft", "known_error": "In our tests on seven magnetic oxides of Ti or V, HSE06's gap was 0.9 to 2.2 eV wider than the measured one."}, "notes": ["The least direct gap is taken within one spin.", "HSE06's band edges were sought on its k-mesh, at points where the ground state's bands lie at or near their edges, and where its own levels pointed to a narrower gap. So a place that symmetry doesn't fix is usually taken from those bands, and is only rough.", "HSE06 can hold up moments and open a false gap in a compound that is really a metal, as many with one d electron or a mixed valence are.", "Coordinates of k are in the reciprocal axes of the conventional cell.", "The remaining notes are on the crystal's structure and ground state.", "r²SCAN+U can choose the wrong magnetic order, or give one to a crystal that really has none.", "With a U, an order of the d orbitals can distort a crystal far more than it really does."], "caution": "The crystal's structure or ground state is in some doubt; see the notes after the results.", "values": {"band_gap_eV": 1.89, "gap_type": "indirect, but nearly direct", "valence_top_at": "near k = (0, 0.42, 0.19)", "conduction_bottom_at": "zone-boundary point k = (0.5, 0, 0.5)", "least_direct_gap_eV": 1.91, "least_direct_gap_at": "Γ", "sizes_of_the_largest_moments_within_atomic_spheres_μB": {"V": 1.56}}, "structure": {"cell": {"a": 8.205, "b": 8.207, "c": 8.84, "alpha": 62.39, "beta": 62.69, "gamma": 60.21}, "sites": [["Mg", "1a", 0, 0, 0], ["V", "1a", 0.2077, 0.2065, 0.382], ["V", "1a", 0.5083, 0.5068, 0.4736], ["V", "1a", 0.7094, 0.7181, 0.8639], ["S", "1a", 0.1038, 0.405, 0.6763], ["S", "1a", 0.3193, 0.8952, 0.1822], ["S", "1a", 0.3959, 0.8198, 0.6783], ["S", "1a", 0.6062, 0.3141, 0.1867], ["S", "1a", 0.8164, 0.1115, 0.6768], ["S", "1a", 0.8979, 0.604, 0.1798], ["O", "1a", 0.0102, 0.0773, 0.5381], ["O", "1a", 0.0259, 0.395, 0.2284], ["O", "1a", 0.0756, 0.2475, 0.8408], ["O", "1a", 0.0774, 0.3875, 0.5309], ["O", "1a", 0.1253, 0.979, 0.1642], ["O", "1a", 0.2409, 0.8328, 0.8453], ["O", "1a", 0.3113, 0.3952, 0.623], ["O", "1a", 0.347, 0.6926, 0.3145], ["O", "1a", 0.3502, 0.0164, 0.2409], ["O", "1a", 0.3773, 0.0168, 0.5429], ["O", "1a", 0.3854, 0.6916, 0.6094], ["O", "1a", 0.3973, 0.3464, 0.2326], ["O", "1a", 0.4718, 0.8777, 0.0091], ["O", "1a", 0.5922, 0.7342, 0.7015], ["O", "1a", 0.6346, 0.3285, 0.3368], ["O", "1a", 0.6522, 0.4708, 0.0229], ["O", "1a", 0.6852, 0.3223, 0.6179], ["O", "1a", 0.6982, 0.6303, 0.3171], ["O", "1a", 0.7294, 0.9826, 0.6941], ["O", "1a", 0.735, 0.1212, 0.1676], ["O", "1a", 0.8345, 0.0783, 0.845], ["O", "1a", 0.8749, 0.6556, 0.0053], ["O", "1a", 0.9708, 0.6013, 0.6955], ["O", "1a", 0.9728, 0.7336, 0.1733]], "relaxed_in": "r²SCAN+U (U = 1 eV on V)", "starting_structure": "a guess, made by putting other elements into another crystal's structure, and relaxing or resizing it with learned potentials"}, "ground_state": {"method": "r²SCAN+U", "program": "dft", "energy_above_hull_meV_per_atom": 0, "band_gap_eV": 0.64, "magnetic_order": "ferromagnetic"}, "notes_on_the_results": {"notes": ["Both edges belong to the majority spin.", "The remaining notes are on the crystal's structure and ground state.", "The crystal's relaxation began in space group R3 with 34 atoms in the primitive cell, and didn't keep that symmetry."]}, "run_times": {"this_property": ["HSE06 single point with band energies (34 atoms, 3×3×3 k-mesh, bands at 8 k-points, spin-polarised): 2.0 min on 32 vCPUs (AMD EPYC)."]}}